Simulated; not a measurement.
{"film": "amorphous Ga–Zn oxide (Ga:Zn = 1:2)", "defect": "one added H", "method": "Plane-wave PAW DFT in VASP 6.6.1, with the potentials In_d, Ga_d_GW, Zn, O and H, at 450 eV, in a periodic amorphous cell of about 72 metal atoms, made self-consistent at the one k-point (¼, ¼, ¼). Each run begins with a rough one in PBEsol, which in a charged cell gives a BRMIX warning, as it starts from neutral atoms. Every run is a single point at a structure that r²SCAN relaxed in our DFT code, in a cell that a learned potential had quenched. A defect's structure is a minimum from a search about one site. It needn't be the lowest there, nor its charge the stable one. The cell has one defect for about 100 O, and a uniform background cancels any charge. Its O are matched to the perfect film's by the least movement, which also names any vacant site, and a distance from the defect is from the nearest of that site and its H. r²SCAN and LAK are meta-GGAs, and HSE06 is a screened hybrid. A quadrupole coupling, as NMR sees it, is C_Q = eQV_zz/h, where V_zz is the largest principal value in size of the electric field gradient at the nucleus, with the atoms at rest and no spin. η is that tensor's asymmetry, from 0 to 1, and near 1 the sign of C_Q means little. Q is 2.85783 for ²H, −25.58 for ¹⁷O, 772 for ¹¹⁵In, 107 for ⁷¹Ga and 122 for ⁶⁷Zn, in mb (Pyykkö, Mol. Phys. 116, 1328, 2018), the last good to 8%. The cores are frozen, so their polarisation is left out. The atoms described are any H, any hydroxyl's O, the nearest metal to any H on metal and, where electrons are trapped, the nearby metal or pair of metals whose spheres gain most s electrons in r²SCAN. Beside an H, those must also match the metals that hold the electrons in our DFT code. If that leaves no O or no metal, the most changed one is added, which is that within 4 Å whose 1s level the defect moves most, up or down. In, Ga and Zn count as bonded to O within 2.65, 2.35 and 2.5 Å, and to H within 2.45, 2.2 and 2.25, and H to O within 1.3.", "film's_making": "The film is modelled by 7 cubic, periodic and stoichiometric cells of 156 atoms, with no surface and no hydrogen of their own. A learned potential cooled each from a melt, at 30 K/ps from 1,900 to 700 K, at no pressure. Most compositions were cooled more slowly, but those like this one then tend to crystallise. 1 more of this film's cells was dropped for beginning to crystallise. r²SCAN relaxed the cells to zero pressure, though a cube keeps a shear stress of about 1 GPa, and aged them: it put a vacancy (neutral, and +2) or a proton at each O, or a hydride beside each metal atom, relaxed, undid that and relaxed again, and kept any form that was over 0.04 eV lower with no O–O or metal–metal bond. A wider search can still find lower ones. A sputtered or ALD film isn't made so, and its structure may differ.", "known_errors": "Against PySCF's r²SCAN with all electrons in 11 small molecules, the gradients at In, Ga and Zn were on average 10 to 12% too small with the usual potentials, and 2 to 4% with semicore ones, which free the next s and p shells. With either they were about 4% too small at O, and 3% too large at H. In four cells of amorphous InGaZnO₄, semicore potentials raised In's by 10%, Ga's by 9% and Zn's by 4%. No value here is corrected for that. In five defects' cells with the usual potentials, a cutoff of 600 eV or four k-points moved an element's in r²SCAN by under 1% on average. No larger cell was tried, and no second code has repeated a film.", "lab_check": "Against seven measured couplings of Zn, Ga and O in crystalline oxides and hydroxides, r²SCAN's median miss was 20%, which misses our bar of 15%, LAK's 20% and HSE06's 18%. r²SCAN's were 20 to 26% too small at three Ga, 43% at the one Zn, and up to 17% too large at three O. With semicore potentials, which we tried afterwards, its median miss was 18%. We found none at In or H, or in a film.", "series": "Quadrupole couplings: added H atoms in amorphous Ga–Zn oxide (Ga:Zn = 1:2)", "cell": {"name": "cell 7, site 122, from a search of the whole cell", "atoms_with_no_defect": "Ga24 Zn48 O84", "side_Å": 12.62, "film's_density_g/cm³": 5.14}, "charge": "−1", "hydrogen_is": "a hydroxyl", "atoms_within_4_Å_of_the_defect_or_described_below,_by_their_numbers_in_this_cell,_xyz_in_Å": "H 156: 0.00 0.00 0.00; O 148: 0.76 0.17 -0.57; Zn 40: -0.40 0.60 -2.38; O 87: -1.73 1.28 1.30; Zn 32: 2.30 -1.12 -0.19; O 142: -1.91 -1.52 1.08; Ga 15: 1.38 2.26 -0.38; Zn 59: -0.17 1.21 2.40; Ga 18: -0.28 -2.07 1.74; Zn 65: -2.15 1.79 -0.46; O 151: 1.11 -2.53 0.66; O 93: -2.24 0.38 -1.75; O 141: 1.08 2.34 1.46; O 95: -0.05 2.49 -1.63; O 122: 0.45 -0.80 2.96; Ga 20: -2.91 -0.04 1.70; O 150: 3.08 1.53 -0.85; O 90: 3.31 -0.32 1.44; Zn 68: -3.28 -1.15 -1.06; O 96: 0.83 -0.13 -3.66; Ga 8: -3.37 -2.76 -3.11", "about_this_form": ["Unlike most, this form came from a search of the whole cell, and its H lies within 3.5 Å of the site.", "Its H is bonded as at charge +1, and metals nearby trap the two further electrons. Except in Ga-rich films with no In, such forms nearly always lie over their site's form at +1 in HSE06, even with the Fermi level at the conduction edge.", "The film doesn't go back once this defect is undone, so its changes include a lasting rearrangement."], "nuclei": [{"nucleus": "²H of atom 156", "is": "a hydroxyl's H", "neighbours_(and_how_many_O_each_metal_has)": "nearest O at 0.968 and 2.51 Å; its O has Zn at 2.05 Å (4 O), Ga at 2.19 Å (5 O), Zn at 2.19 Å (5 O)", "C_Q_MHz": {"r²SCAN": 0.297, "LAK": 0.298, "HSE06": 0.298}, "η": {"r²SCAN": 0.04, "LAK": 0.04, "HSE06": 0.04}}, {"nucleus": "¹⁷O of atom 148", "is": "a hydroxyl's O", "neighbours_(and_how_many_O_each_metal_has)": "Zn at 2.05 Å (4 O), Ga at 2.19 Å (5 O), Zn at 2.19 Å (5 O); H at 0.968 Å", "from_the_defect_Å": 0.97, "in_the_perfect_film": "Ga at 1.87 Å (4 O), Zn at 2.01 Å (4 O), Zn at 2.06 Å (4 O)", "moved_from_there_Å": 0.41, "in_the_perfect_film_in_r²SCAN": {"C_Q_MHz": -3.09, "η": 0.71}, "C_Q_MHz": {"r²SCAN": -6.72, "LAK": -7.03, "HSE06": -6.76}, "η": {"r²SCAN": 0.31, "LAK": 0.26, "HSE06": 0.33}}, {"nucleus": "⁷¹Ga of atom 8", "is": "a metal with a share of the trapped electrons", "neighbours": "O at 1.90, 1.91 and 1.93 Å; nearest metal Zn at 2.60 Å", "from_the_defect_Å": 5.35, "in_the_perfect_film": "O at 1.80, 1.84, 1.85 and 1.85 Å; nearest metal Ga at 3.09 Å", "moved_from_there_Å": 0.34, "s_electrons_gained_in_r²SCAN": 0.1, "in_the_perfect_film_in_r²SCAN": {"C_Q_MHz": 17.3, "η": 0.79}, "C_Q_MHz": {"r²SCAN": -20.7, "LAK": -21.9, "HSE06": -22.3}, "η": {"r²SCAN": 0.99, "LAK": 0.93, "HSE06": 0.92}}], "other_atoms_within_4_Å": {"columns": "the atom (and its neighbours), its distance from the defect in Å, C_Q in MHz in the perfect film in r²SCAN, the same here in r²SCAN, LAK and HSE06, and η here in r²SCAN", "rows": ["Zn 40 (5 O, was 4 O) 2.49 25.5 -26.4 -26.9 -27.5 0.81", "O 87 (GaZn2) 2.51 4.37 4.50 4.17 4.68 0.25", "Zn 32 (4 O) 2.57 -16.8 -10.1 -10.4 -10.5 0.49", "O 142 (Ga2Zn, was Ga2Zn2) 2.67 -2.66 -4.55 -4.36 -4.72 0.74", "Ga 15 (5 O, was 4 O) 2.68 14.4 10.7 11.1 11.2 0.39", "Zn 59 (4 O) 2.70 27.1 28.3 28.8 28.9 0.67", "Ga 18 (4 O) 2.72 11.6 18.9 19.0 19.5 0.79", "Zn 65 (3 O, was 4 O) 2.84 41.0 48.7 49.5 49.2 0.05", "O 151 (Ga2Zn) 2.84 -4.81 5.66 5.26 5.87 0.50", "O 93 (Zn4) 2.87 1.71 -2.10 -1.84 -2.18 0.56", "O 141 (GaZn2) 2.96 -3.80 -3.75 -3.56 -3.95 0.87", "O 95 (Ga2Zn, was Ga2Zn2) 2.97 -3.98 4.03 3.79 4.22 0.75", "O 122 (Ga2Zn2) 3.10 4.37 4.09 3.93 4.21 0.30", "Ga 20 (4 O) 3.37 23.2 -10.0 -9.9 -10.4 0.77", "O 150 (Ga2Zn) 3.54 4.31 4.84 4.62 5.01 0.52", "O 90 (GaZn3) 3.63 3.16 3.31 3.15 3.43 0.72", "Zn 68 (3 O, was 4 O) 3.63 20.1 38.6 39.4 40.0 0.90", "O 96 (GaZn3) 3.75 -1.21 1.10 1.00 1.13 0.51"]}, "run_times": ["r²SCAN ground state, with core levels and field gradients, in VASP, 2 runs (156 to 157 atoms): 470 to 556 s each on 16 vCPUs (AMD EPYC).", "LAK ground state, with core levels and field gradients, in VASP (157 atoms): 544 s on 16 vCPUs (AMD EPYC).", "HSE06 ground state, with core levels and field gradients, in VASP (157 atoms): 2,767 s on 16 vCPUs (AMD EPYC)."]}